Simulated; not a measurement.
{"formula": "Sc6PS5", "space_group": "C2/m", "property": "surface energy and work function", "of": {"face": "(1 3 1)", "termination": "Sc6PS5, with Sc6PS5 at 2.62 Å beneath it as cut"}, "method": {"name": "r²SCAN on a slab", "program": "dft", "known_error": "In our r²SCAN tests, work functions were 0.2 eV too low on average and up to 0.7 (37 faces of 16 crystals), and five elements' mean surface energies within 21% of measurement; compounds' are untested."}, "notes": ["The surface stress is rough: in our test on one face of a metal, it went from 0.8 to 1.9 N/m with the mesh and the thickness.", "The cut breaks 12.2 Sc–S (2.61 to 2.68 Å), 11.0 Sc–Sc (3.59 to 3.69 Å) and 2.4 Sc–P (2.54 Å) bonds per nm², for the two new faces together.", "The slab is bare and stoichiometric. A learned potential (PET-OMat) chose its cut and starting positions, from which r²SCAN relaxed it. A reconstruction may have been missed, and no other thickness was tried."], "values": {"surface_energy_J_per_m2": 0.7, "work_function_eV": 2.79, "tensile_surface_stress_averaged_over_directions_N_per_m": 2.0, "outer_atoms_move_out_from_slab_middle_A": {"Sc": {"least": -0.28, "greatest": -0.12}, "S": 0.11, "P": 0.2}}, "structure": {"cell": {"a": 6.404, "b": 11.103, "c": 6.416, "beta": 109.43}, "sites": [["Sc", "4i", 0.2436, 0, 0.7587], ["Sc", "8j", 0.2429, 0.162, 0.2432], ["P", "2a", 0, 0, 0], ["S", "2d", 0, 0.5, 0.5], ["S", "4g", 0, 0.3333, 0], ["S", "4h", 0, 0.1686, 0.5]], "relaxed_in": "r²SCAN", "starting_structure": "a calculated one from the Alexandria database", "slab": {"atoms": 48, "thickness_A": 10.5, "surface_cell": {"a": 8.28, "b": 10.46, "gamma": 108.5}}}, "ground_state": {"method": "r²SCAN", "program": "dft", "energy_above_hull_meV_per_atom": 1, "magnetic_order": "none"}, "run_times": {"this_property": ["The learned potential PET-OMat, first guess at the structure, which DFT may not use (12 atoms): 8 s on 4 vCPUs (AMD EPYC).", "The learned potential PET-OMat, screening and relaxations of candidate slabs, 3 runs (at most 112 atoms): from 22 s (1 face) to 4.4 min (17 faces) on 16 vCPUs (AMD EPYC), summing to 5.3 min.", "r²SCAN relaxation in a fixed cell, 3 runs (cell with vacuum, 5 steps): from 35 s (24 atoms, 36 k-points) to 1.7 min (48 atoms, 20 k-points) on 16 vCPUs (Intel Xeon), summing to 3.8 min.", "r²SCAN single point, 6 runs: from 22 s (24 atoms, 81 k-points, cell with vacuum) to 85 s (48 atoms, 40 k-points, cell with vacuum) on 16 vCPUs, summing to 5.2 min.", "Together these used 3.8 vCPU-hours.", "These runs were for 3 cuts of its faces together."]}}